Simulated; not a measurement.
{"formula": "Ca4As3", "space_group": "Pbam", "property": "refractive index and optical absorption", "method": {"name": "r²SCAN+rVV10 by independent particles, moved to HSE06's gap, without excitons, local fields, phonons or spin–orbit coupling", "program": "our DFT code", "known_error": "In our tests on 54 crystals with direct gaps over 1.2 eV, it missed the refractive index measured below the gap by 3% on average, while Abbe numbers were about a quarter too high, and absorption near the edge was often only half the measured."}, "notes": ["Local fields, which are strong in a molecule or a molecular ion, would lower the index most along its bonds, and can halve the birefringence.", "The onsets share the error of HSE06's gap. In our tests on 150 semiconductors to which it gave 1 to 4 eV, HSE06 missed the measured gap by 0.3 eV on average, and was up to about 1 eV too narrow in ionic ones.", "Coordinates of k are in the reciprocal axes of the conventional cell."], "caution": "Some of these results are doubtful; see the notes after them.", "values": {"refractive_index_at_long_wavelengths": 2.89, "electronic_permittivity": 8.36, "refractive_index_at_589_nm": 3.43, "refractive_index_at_589_nm_by_polarisation": {"along a": 3.36, "along b": 3.46, "along c": 3.47}, "birefringence_at_long_wavelengths": 0.093, "birefringence_at_589_nm": 0.116, "abbe_number": null, "onset_of_direct_absorption_at_1_per_μm_eV": 2.07, "onset_above_band_gap_eV": 0.94, "onset_of_direct_absorption_at_10_per_μm_eV": 2.51, "direct_absorption_at_589_nm_per_μm": 1.2, "efficiency_of_an_ideal_solar_cell_0.5_μm_thick_by_direct_absorption_percent": 15.3}, "structure": {"cell": {"a": 11.48, "b": 12.018, "c": 10.346}, "sites": [["Ca", "4e", 0, 0, 0.1852], ["Ca", "4g", 0.1014, 0.2929, 0], ["Ca", "4g", 0.2261, 0.5766, 0], ["Ca", "4h", 0.1247, 0.1365, 0.5], ["Ca", "8i", 0.0938, 0.7357, 0.2725], ["Ca", "8i", 0.1762, 0.4338, 0.3235], ["As", "4f", 0, 0.5, 0.1218], ["As", "4g", 0.1394, 0.8571, 0], ["As", "4h", 0.0388, 0.5975, 0.5], ["As", "4h", 0.1354, 0.8864, 0.5], ["As", "8i", 0.1631, 0.1763, 0.2335]], "relaxed_in": "r²SCAN+rVV10", "starting_structure": "a measured one from the Crystallography Open Database"}, "ground_state": {"method": "r²SCAN+rVV10", "program": "our DFT code", "energy_above_hull_meV_per_atom": 0, "magnetic_order": "none"}, "notes_on_the_results": {"notes": ["Every transition is moved up by 0.40 eV, which makes the least direct gap 1.40 eV, as in HSE06. The band gap in HSE06 is 1.13 eV, and without phonons nothing is absorbed between the two.", "The transition across r²SCAN+rVV10's least direct gap, at the zone-boundary point k = (0, 0, 0.5), is forbidden or nearly so: its Kane energy 2|p|²/m is under 0.01 eV. The first transition at that point whose mean Kane energy is 1 eV or more lies 1.56 eV higher.", "Direct absorption that is under 1 per μm, but can still matter in a thick piece, begins at the least direct gap of 1.40 eV.", "Some polarisation reaches 1 per μm at 1.44 eV, but from 1.50 to 1.71 eV none does, and only at 2.16 eV do they all. By axis, it is first reached at 2.13 eV along a, 2.16 eV along b and 1.44 eV along c. In between, the strongest absorption falls back to 0.51 per μm, at 1.64 eV.", "Up to 8 eV, the mean ε₂, smoothed by 0.1 eV, has a peak of 15 at 3.9 eV.", "Light of 589 nm lies above the direct gap, so the index there is the real part of a complex one, which we haven't tested and which can change fast with the wavelength. The mean index rises by 0.6236 from 656 to 486 nm, for an Abbe number of 3.9, which doesn't count, since the crystal absorbs at or near those wavelengths.", "Sunlight (AM1.5G) offers 43.6 mA/cm² above the band gap of 1.13 eV, of which a film 500 nm thick on a mirror, with no reflection at its front, absorbs 20.4 by direct transitions. With only the radiative loss of a perfect absorber with that gap, a film's efficiency would be 15.3%.", "A weaker band lies below the main absorption, and the onset at 1 per μm may be either's.", "The remaining notes are on the crystal's structure and ground state.", "An estimate puts this formula's other structure higher. It rests on a stored DFT result in ABINIT's r²SCAN, shifted by a fit to the scale of our DFT code's r²SCAN+rVV10. Only the shift depends on a structure that a learned potential relaxed.", "At its size, the gap in r²SCAN+rVV10 is typically 20 to 40% too narrow, by our tests, and can be under half the real one."]}, "run_times": {"this_property": ["Our DFT code, HSE06 single point with band energies (56 atoms, 4 k-points, bands at 1 k-point): 41 s on 32 vCPUs (AMD EPYC).", "Our DFT code, r²SCAN+rVV10 single point with independent-particle optics (56 atoms, 36 k-points, 757 bands, k·p interpolation between the k-points): 4.6 min on 16 vCPUs (AMD EPYC).", "Our DFT code, r²SCAN+rVV10 single point with independent-particle optics (56 atoms, 36 k-points, 1 k-point for the optics, 243 empty bands): 2.3 min on 16 vCPUs (AMD EPYC).", "Together these used 2.2 vCPU-hours."]}}